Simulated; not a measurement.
{"formula": "C5H3NI2", "space_group": "Fmm2", "property": "spin–orbit splittings at the band edges", "method": {"name": "r²SCAN with spin–orbit coupling", "program": "dft", "known_error": "In our tests on 11 semiconductors with no atom heavier than tellurium, r²SCAN's split-off energies were typically 5% under the measured ones (in Carrier and Wei, arXiv:cond-mat/0403409), while its gaps are usually too narrow, and its spin splittings have had only one test against measurement (Sakano et al., arXiv:1205.3005)."}, "notes": ["The bands, and so the gap, were made self-consistent with spin–orbit coupling, with no atom moved.", "Coordinates of k are in the reciprocal axes of the conventional cell.", "The remaining notes are on the crystal's structure and ground state.", "In a crystal of molecules, the gap in r²SCAN+rVV10 was typically 35 to 45% narrower than by G₀W₀ in our tests."], "values": {"r²SCAN_gap_without_the_coupling_eV": 3.15, "r²SCAN_gap_with_the_coupling_eV": 3.12, "valence_top_at": "zone-boundary point k = (1, 0, 0)", "conduction_bottom_at": "near k = (0.97, 1, 0)", "valence_spin_splitting_meV": 0, "valence_spin_splitting_coefficient_α_eV_Å": 0.06, "conduction_spin_splitting_meV": 3, "conduction_spin_splitting_coefficient_α_eV_Å": 0.18}, "structure": {"cell": {"a": 6.649, "b": 17.026, "c": 6.143}, "sites": [["C", "4a", 0, 0, 0], ["C", "8c", 0, 0.0663, 0.3392], ["C", "8c", 0, 0.0706, 0.1137], ["H", "4a", 0, 0, 0.8228], ["H", "8c", 0, 0.1264, 0.0297], ["N", "4a", 0, 0, 0.4509], ["I", "8c", 0, 0.1711, 0.5244]], "relaxed_in": "r²SCAN+rVV10", "starting_structure": "a measured one from the Crystallography Open Database"}, "ground_state": {"method": "r²SCAN+rVV10", "program": "dft", "energy_above_hull_meV_per_atom": 356, "magnetic_order": "none"}, "notes_on_the_results": {"notes": ["Without the coupling, neither edge is a threefold level that lies clear of the other bands, so no split-off energy is given.", "Spins at the valence edge: the band's two branches lie within 1 meV of each other. Near the zone-boundary point k = (1, 0, 0) they part by 2αk, with a linear coefficient α of 0.06 eV Å along [0 1 0] and next to nothing across it. The spins keep mostly to one axis, along [1 0 0]. Their component along it makes up 100% of their squared length, with each direction of k weighted by its splitting squared. Rashba's pattern makes up 50% of the spins' squared length, with the same weights.", "Spins at the conduction edge: the band's two branches lie 3.4 meV apart. The edge lies 0.026 Å⁻¹ from the zone-boundary point k = (1, 1, 0), where time reversal makes them meet, and under 1 meV lower than the band there. Near that point they part by 2αk, with a linear coefficient α of 0.18 eV Å along [0 1 0], 0.07 along [1 0 0], and next to nothing at right angles to both. The edge's offset is partly in a direction with less splitting, and parts the levels only as 0.009 Å⁻¹ would at the largest α. The spins mix Rashba's pattern with Dresselhaus's. Their component along any one axis makes up at most 89% of their squared length, with each direction of k weighted by its splitting squared. Rashba's pattern makes up 18% of the spins' squared length, with the same weights."]}, "run_times": {"this_property": ["r²SCAN single point, 2 runs (11 atoms): 6 s (75 k-points) and 16 s (243 k-points) on 4 vCPUs.", "r²SCAN single point with band energies, 2 runs (11 atoms, 75 k-points): 11 s (bands at 15 k-points) and 21 s (bands at 75 k-points) on 4 vCPUs (Intel Xeon).", "r²SCAN+SOC single point with band energies (11 atoms, 75 k-points, with a search for the band edges over many further k-points): 26 s on 16 vCPUs (Intel Xeon).", "Together these used 11 vCPU-minutes."]}}